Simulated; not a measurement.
{"material": "amorphous Zn₇₀Zr₃₀ oxide", "family": "amorphous oxide semiconductors", "design": {"base": "Zn", "second": "Zr", "second_percent": 30, "third": null, "third_percent": 0, "fourth": null, "fourth_percent": 0}, "nominal_atomic_percent": {"O": 56.52, "Zn": 30.43, "Zr": 13.04}, "method": "The learned potential PET-MAD-S 1.6 cooled 6 melts of about 100 atoms (starting temperature 3200 to 4000 K) at 70 to 88 K/ps, with its pressure corrected to DFT's, to 45% of their starting temperature, and then to 300 K in a few ps. r²SCAN+rVV10 then relaxed each glass's atoms and volume at 0 K. Springs kept the hot anions from pairing. So fast a quench leaves more disorder than a real glass has, and the composition may really crystallise or unmix. VASP then calculated the cells in r²SCAN+rVV10 at one k-point, without spin. A cell counts as relaxed if no force is over 0.15 eV/Å. A learned potential proposes how the ions follow a strain or a field, and directions in which it slides are pinned. That can leave one cell's modulus a fifth too high. The moduli are Voigt's averages, an upper bound. Neighbours are counted within 1.32 times the cation's usual distance to its three nearest anions, and their means are over the cations. The mean bond length averages each kind of bond's median. The formation energy is from the elements' crystals and molecules, whose runs had their own cutoff and k-meshes, with no correction. The electrons' responses are plain r²SCAN's. ε∞ is from our DFT code, by perturbation theory on a 3×3×3 mesh, with the cells as VASP had relaxed them. The ions' part of κ is VASP's, with Born charges from a finite field at one k-point. The spectrum is VASP's, of independent electrons on a 3×3×3 mesh, with the empty bands raised by HSE06's shift. Tauc's line is fitted where α is 30,000 to 200,000 per cm, and no gap is given where it ends well below the cells' lowest transitions. The index is at 633 nm, from our DFT code's ε∞, with that spectrum's dispersion.", "check_against_measurements": {"summary": "Against measurements on dense films and bulk glasses of oxides and oxynitrides, this method's mean error, and its root-mean-square error in a change, were: density 1% low and 5% (45 cases); Young's modulus 18% low and 21% (29 cases); index 1% high and 3% (34 cases); dielectric constant κ 3% low and 37% (76 cases); Tauc gap 13% low and 23% (31 cases, and 1 with no value). Over amorphous materials of all sorts, they were 1% high and 2% for 50 bond lengths, and 1% high and 13% for 53 coordination numbers. No formation energy or thermal conductivity was compared. Those cases had ε∞ from VASP's finite field at one k-point, so the index and κ with our DFT code's ε∞ haven't been compared with measurements.", "properties": {"density": {"bar": "met", "least_change_taken_as_resolved": "12%"}, "Young's modulus": {"bar": "missed, with an error in a change of 21% (23% among films), against a bar of 11% and 64% for predicting no change", "least_change_taken_as_resolved": "26%"}, "refractive index": {"bar": "missed, with an error in a change of 4.1% among films, against a bar of 3.5% and 19% for predicting no change", "least_change_taken_as_resolved": "7%"}, "dielectric constant κ": {"bar": "missed, with an error in a change of 37% (45% among films), against a bar of 15% and 90% for predicting no change", "least_change_taken_as_resolved": "57%"}, "mean bond length": {"bar": "missed, with an error in a change of 2.7% among films, against a bar of 2% and 22% for predicting no change", "least_change_taken_as_resolved": "4%"}, "mean coordination number": {"bar": "missed, with an error in a change of 13% (15% among films), against a bar of 10% and 69% for predicting no change", "least_change_taken_as_resolved": "17%"}}}, "known_limit": "In the comparison with measurements, five of nine films with much La or Zr had a calculated κ of 1.6 to 1.8 times the measured one, though two of LaLuO₃ had a third too little. So a rise in κ that comes from adding either may not be real.", "density_g_per_cm3": {"mean": 5.504, "standard_error": 0.031, "cells": 6}, "youngs_modulus_gpa": {"mean": 106.724, "standard_error": 4.037, "cells": 6}, "refractive_index": {"mean": 2.095, "standard_error": 0.009, "cells": 4}, "static_dielectric_constant": {"mean": 18.9, "standard_error": 0.728, "cells": 4}, "mean_coordination": {"mean": 4.8, "standard_error": 0.043, "cells": 6}, "mean_bond_length_angstrom": {"mean": 2.038, "standard_error": 0.002, "cells": 6}, "formation_energy_ev_per_atom": {"mean": -2.347, "standard_error": 0.005, "cells": 6}, "reuss_lower_bound_on_youngs_modulus_gpa": 98.096, "neighbours": {"O": {"Zn": {"number": 2.296, "median_distance_angstrom": 1.99}, "Zr": {"number": 1.396, "median_distance_angstrom": 2.118}}, "Zn": {"O": {"number": 4.264, "median_distance_angstrom": 1.99}}, "Zr": {"O": {"number": 6.051, "median_distance_angstrom": 2.118}}}, "notes_on_the_results": {"remarks": ["HSE06's highest filled and lowest empty levels at Γ, which may be a defect's, lie 3.88, 3.66, 3.49, 3.79 eV apart in the cells. It puts the six levels on each side of the gap 1.25 eV further apart, on average, than r²SCAN does.", "No Tauc gap is given, since the fitted line ends below the cells' lowest transitions.", "The cells' own indices are 2.117, 2.083, 2.099, 2.081, and those cells' mean density is 5.486 g/cm³."]}, "run_times": ["r²SCAN response to a field in our DFT code, 4 runs (99 to 101 atoms): 26 to 28 s each on one H100."]}